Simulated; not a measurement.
{"formula": "RbNa3Pa4S12", "space_group": "Im-3", "property": "electric field gradients and quadrupole couplings", "method": {"name": "r²SCAN+rVV10", "program": "dft", "known_error": "In our tests on 74 crystals, 83 quadrupole couplings of various elements lay typically 10% from the measured ones, and within 25% four times in five, though small ones can be far off."}, "notes": ["The gradients are for atoms at rest. Vzz is the tensor's principal value of largest size. A coupling is the size of eQVzz/h, for the isotope's tabulated quadrupole moment Q (Stone, IAEA, INDC(NDS)-0833, 2021). The gradients are calculated with harder PAW data than usual, which can change the gradients at elements other than Pa by about a tenth.", "Spin–orbit coupling is left out, which can move the gradients at and beside Pa. In our tests it moved some heavy elements' by next to nothing, and Bi's in Bi₂Se₃ by over half.", "The remaining notes are on the crystal's structure and ground state.", "Few compounds of Pa have been made, so a missing competing phase is likelier than usual.", "The gap in r²SCAN+rVV10 is typically 20 to 30% too narrow, by our tests.", "With spin–orbit coupling a gap in r²SCAN+rVV10 is usually too narrow, so it needn't be nearer the real one than the gap without."], "values": {"sites": {"Rb": {"Vzz_1e21_V_per_m2": 0.0}, "Na": {"Vzz_1e21_V_per_m2": 1.43, "asymmetry": 0.11, "isotope": "23Na", "quadrupole_coupling_size_MHz": 3.59, "highest_NQR_line_MHz": 1.8}, "Pa": {"Vzz_1e21_V_per_m2": -1.33, "asymmetry": 0.0, "Vzz_axis": "along ⟨111⟩"}, "S": {"Vzz_1e21_V_per_m2": 0.44, "asymmetry": 0.41, "isotope": "33S", "quadrupole_coupling_size_MHz": 0.732, "highest_NQR_line_MHz": 0.376}}}, "structure": {"cell": {"a": 10.095}, "sites": [["Rb", "2a", 0, 0, 0], ["Na", "6b", 0, 0.5, 0.5], ["Pa", "8c", 0.25, 0.25, 0.25], ["S", "24g", 0, 0.1934, 0.297]], "relaxed_in": "r²SCAN+rVV10", "starting_structure": "a calculated one from the Alexandria database"}, "ground_state": {"method": "r²SCAN+rVV10", "program": "dft", "energy_above_hull_meV_per_atom": 44, "magnetic_order": "none"}, "notes_on_the_results": {"notes": ["Among the atoms of Pa, Vzz lies along 4 different directions."]}, "run_times": {"this_property": ["r²SCAN+rVV10 single point with electric field gradients (20 atoms, 5×5×5 k-mesh, 800 eV cutoff): 46 s on 16 vCPUs (Intel Xeon)."]}}